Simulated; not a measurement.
{"formula": "SnHPO4", "space_group": "P2_1/c", "property": "shifts of the vibrations at Γ with pressure", "method": {"name": "harmonic modes at Γ, from force constants by displacements in r²SCAN+rVV10, in cells with 2% less and more volume, with the shape and atoms relaxed", "program": "The DFT code, with our own scripts for the modes and their slopes", "known_error": "In our tests on 14 insulators without moments, half of 62 measured slopes, all under 10 cm⁻¹ per GPa, were met within 0.4, and nine in ten within 1.1."}, "notes": ["A Grüneisen parameter is −d ln ν/d ln V, and a slope is that times the frequency over the bulk modulus, both at zero pressure and 0 K.", "Under 50 cm⁻¹ neither a Grüneisen parameter nor a slope counts as a value, since a small error in the forces can change them much.", "In our tests, two codes' Grüneisen parameters differed by up to 0.15 for lines above 170 cm⁻¹, and mostly by up to 0.4 for those from 90 to 150, and none under 90 was compared. For a line near 90 cm⁻¹ that pressure softens fast, they were −5.9 and −4.4.", "Polar modes are taken at their transverse frequencies.", "The cell's angles change too, so the axes' changes needn't add up to the volume's.", "The values leave out spin–orbit coupling.", "The remaining notes are on the crystal's structure and ground state.", "The gap in r²SCAN+rVV10 is typically 20 to 30% too narrow, by our tests."], "caution": "Some of these results are doubtful; see the notes after them.", "structure": {"cell": {"a": 4.595, "b": 13.431, "c": 5.753, "beta": 98.37}, "sites": [["Sn", "4e", 0.0609, 0.1552, 0.119], ["H", "4e", 0.4118, 0.0131, 0.7093], ["P", "4e", 0.4184, 0.6506, 0.9251], ["O", "4e", 0.186, 0.7183, 0.7864], ["O", "4e", 0.3127, 0.2135, 0.4658], ["O", "4e", 0.3039, 0.59, 0.1151], ["O", "4e", 0.4878, 0.0805, 0.7699]], "relaxed_in": "r²SCAN+rVV10", "starting_structure": "a measured one from the Crystallography Open Database"}, "values": {"highest_mode_slope_cm-1_per_GPa": -80.4, "highest_mode_gruneisen_parameter": -0.8, "least_gruneisen_parameter_of_modes_from_50_cm-1": null, "modes": [{"frequency_cm-1": 20, "symmetry": "Ag", "allowed_in": "Raman", "gruneisen_parameter": null, "slope_cm-1_per_GPa": null, "kinetic_energy_and_motion": "Sn 80%"}, {"frequency_cm-1": 36, "symmetry": "Ag", "allowed_in": "Raman", "gruneisen_parameter": null, "slope_cm-1_per_GPa": null, "kinetic_energy_and_motion": "Sn 62%, O 25%"}, {"frequency_cm-1": 62, "symmetry": "Ag", "allowed_in": "Raman", "gruneisen_parameter": 6.2, "slope_cm-1_per_GPa": 12.9, "kinetic_energy_and_motion": "O 53%, Sn 29%, P 17%; stretches Sn–O"}, {"frequency_cm-1": 62, "symmetry": "Bu", "allowed_in": "infrared", "gruneisen_parameter": 6.5, "slope_cm-1_per_GPa": 13.6, "kinetic_energy_and_motion": "Sn 50%, O 39%; stretches Sn–O"}, {"frequency_cm-1": 64, "symmetry": "Au", "allowed_in": "infrared", "gruneisen_parameter": 2.4, "slope_cm-1_per_GPa": 5.3, "kinetic_energy_and_motion": "Sn 92%"}, {"frequency_cm-1": 67, "symmetry": "Bg", "allowed_in": "Raman", "gruneisen_parameter": 0.9, "slope_cm-1_per_GPa": 2.2, "kinetic_energy_and_motion": "Sn 93%"}, {"frequency_cm-1": 82, "symmetry": "Bg", "allowed_in": "Raman", "gruneisen_parameter": 0.6, "slope_cm-1_per_GPa": 1.7, "kinetic_energy_and_motion": "Sn 65%, O 23%"}, {"frequency_cm-1": 102, "symmetry": "Au", "allowed_in": "infrared", "gruneisen_parameter": -0.2, "slope_cm-1_per_GPa": -0.6, "kinetic_energy_and_motion": "Sn 92%"}, {"frequency_cm-1": 106, "symmetry": "Bg", "allowed_in": "Raman", "gruneisen_parameter": 0.0, "slope_cm-1_per_GPa": 0.1, "kinetic_energy_and_motion": "Sn 94%"}, {"frequency_cm-1": 115, "symmetry": "Bu", "allowed_in": "infrared", "gruneisen_parameter": -0.4, "slope_cm-1_per_GPa": -1.5, "kinetic_energy_and_motion": "O 64%, Sn 29%"}, {"frequency_cm-1": 119, "symmetry": "Ag", "allowed_in": "Raman", "gruneisen_parameter": 1.0, "slope_cm-1_per_GPa": 4.1, "kinetic_energy_and_motion": "O 61%, Sn 27%"}, {"frequency_cm-1": 127, "symmetry": "Bu", "allowed_in": "infrared", "gruneisen_parameter": 1.6, "slope_cm-1_per_GPa": 6.8, "kinetic_energy_and_motion": "O 48%, Sn 37%"}, {"frequency_cm-1": 129, "symmetry": "Au", "allowed_in": "infrared", "gruneisen_parameter": 0.1, "slope_cm-1_per_GPa": 0.5, "kinetic_energy_and_motion": "O 76%, P 18%; shifts HPO₄ groups"}, {"frequency_cm-1": 142, "symmetry": "Bg", "allowed_in": "Raman", "gruneisen_parameter": 0.1, "slope_cm-1_per_GPa": 0.6, "kinetic_energy_and_motion": "O 90%; turns HPO₄ groups"}, {"frequency_cm-1": 149, "symmetry": "Bu", "allowed_in": "infrared", "gruneisen_parameter": 0.9, "slope_cm-1_per_GPa": 4.6, "kinetic_energy_and_motion": "O 73%, Sn 23%; turns HPO₄ groups"}, {"frequency_cm-1": 150, "symmetry": "Au", "allowed_in": "infrared", "gruneisen_parameter": 0.8, "slope_cm-1_per_GPa": 3.9, "kinetic_energy_and_motion": "O 81%"}, {"frequency_cm-1": 151, "symmetry": "Ag", "allowed_in": "Raman", "gruneisen_parameter": 0.8, "slope_cm-1_per_GPa": 4.3, "kinetic_energy_and_motion": "O 60%, Sn 35%"}, {"frequency_cm-1": 156, "symmetry": "Ag", "allowed_in": "Raman", "gruneisen_parameter": 0.9, "slope_cm-1_per_GPa": 4.7, "kinetic_energy_and_motion": "O 79%; turns HPO₄ groups"}, {"frequency_cm-1": 160, "symmetry": "Au", "allowed_in": "infrared", "gruneisen_parameter": 1.2, "slope_cm-1_per_GPa": 6.5, "kinetic_energy_and_motion": "O 79%, P 19%; shifts HPO₄ groups"}, {"frequency_cm-1": 162, "symmetry": "Bg", "allowed_in": "Raman", "gruneisen_parameter": 1.1, "slope_cm-1_per_GPa": 6.1, "kinetic_energy_and_motion": "O 72%, P 26%; shifts HPO₄ groups"}, {"frequency_cm-1": 171, "symmetry": "Bu", "allowed_in": "infrared", "gruneisen_parameter": null, "slope_cm-1_per_GPa": null, "kinetic_energy_and_motion": "O 73%, Sn 22%; stretches Sn–O"}, {"frequency_cm-1": 173, "symmetry": "Ag", "allowed_in": "Raman", "gruneisen_parameter": null, "slope_cm-1_per_GPa": null, "kinetic_energy_and_motion": "O 64%, Sn 30%; stretches Sn–O"}, {"frequency_cm-1": 174, "symmetry": "Bg", "allowed_in": "Raman", "gruneisen_parameter": 1.02, "slope_cm-1_per_GPa": 6.0, "kinetic_energy_and_motion": "O 68%, Sn 16%; shifts HPO₄ groups"}, {"frequency_cm-1": 185, "symmetry": "Au", "allowed_in": "infrared", "gruneisen_parameter": 0.27, "slope_cm-1_per_GPa": 1.7, "kinetic_energy_and_motion": "O 56%, Sn 34%"}, {"frequency_cm-1": 190, "symmetry": "Bg", "allowed_in": "Raman", "gruneisen_parameter": 0.58, "slope_cm-1_per_GPa": 3.7, "kinetic_energy_and_motion": "O 93%; turns HPO₄ groups"}, {"frequency_cm-1": 206, "symmetry": "Ag", "allowed_in": "Raman", "gruneisen_parameter": -0.38, "slope_cm-1_per_GPa": -2.7, "kinetic_energy_and_motion": "O 85%; turns HPO₄ groups"}, {"frequency_cm-1": 213, "symmetry": "Bu", "allowed_in": "infrared", "gruneisen_parameter": -0.1, "slope_cm-1_per_GPa": -0.8, "kinetic_energy_and_motion": "O 56%, Sn 23%, P 21%; shifts HPO₄ groups"}, {"frequency_cm-1": 213, "symmetry": "Au", "allowed_in": "infrared", "gruneisen_parameter": 0.54, "slope_cm-1_per_GPa": 3.9, "kinetic_energy_and_motion": "O 86%; turns HPO₄ groups"}, {"frequency_cm-1": 221, "symmetry": "Bg", "allowed_in": "Raman", "gruneisen_parameter": 1.01, "slope_cm-1_per_GPa": 7.5, "kinetic_energy_and_motion": "O 91%; turns HPO₄ groups"}, {"frequency_cm-1": 266, "symmetry": "Ag", "allowed_in": "Raman", "gruneisen_parameter": 0.78, "slope_cm-1_per_GPa": 7.0, "kinetic_energy_and_motion": "O 60%, P 29%; shifts HPO₄ groups"}, {"frequency_cm-1": 277, "symmetry": "Bg", "allowed_in": "Raman", "gruneisen_parameter": 0.69, "slope_cm-1_per_GPa": 6.5, "kinetic_energy_and_motion": "O 49%, P 29%, Sn 19%; shifts HPO₄ groups"}, {"frequency_cm-1": 288, "symmetry": "Au", "allowed_in": "infrared", "gruneisen_parameter": 0.95, "slope_cm-1_per_GPa": 9.2, "kinetic_energy_and_motion": "O 82%; turns HPO₄ groups"}, {"frequency_cm-1": 300, "symmetry": "Bu", "allowed_in": "infrared", "gruneisen_parameter": 0.77, "slope_cm-1_per_GPa": 7.8, "kinetic_energy_and_motion": "O 92%; turns HPO₄ groups"}, {"frequency_cm-1": 390, "symmetry": "Bu", "allowed_in": "infrared", "gruneisen_parameter": 0.18, "slope_cm-1_per_GPa": 2.4, "kinetic_energy_and_motion": "O 99%; bends HPO₄ groups"}, {"frequency_cm-1": 395, "symmetry": "Ag", "allowed_in": "Raman", "gruneisen_parameter": 0.22, "slope_cm-1_per_GPa": 3.0, "kinetic_energy_and_motion": "O 94%; bends HPO₄ groups"}, {"frequency_cm-1": 402, "symmetry": "Au", "allowed_in": "infrared", "gruneisen_parameter": 0.42, "slope_cm-1_per_GPa": 5.7, "kinetic_energy_and_motion": "O 99%; bends HPO₄ groups"}, {"frequency_cm-1": 403, "symmetry": "Bg", "allowed_in": "Raman", "gruneisen_parameter": 0.36, "slope_cm-1_per_GPa": 4.9, "kinetic_energy_and_motion": "O 96%; bends HPO₄ groups"}, {"frequency_cm-1": 436, "symmetry": "Ag", "allowed_in": "Raman", "gruneisen_parameter": 0.21, "slope_cm-1_per_GPa": 3.0, "kinetic_energy_and_motion": "O 96%; bends HPO₄ groups"}, {"frequency_cm-1": 441, "symmetry": "Bu", "allowed_in": "infrared", "gruneisen_parameter": 0.27, "slope_cm-1_per_GPa": 4.1, "kinetic_energy_and_motion": "O 97%; bends HPO₄ groups"}, {"frequency_cm-1": 459, "symmetry": "Bg", "allowed_in": "Raman", "gruneisen_parameter": 0.06, "slope_cm-1_per_GPa": 1.0, "kinetic_energy_and_motion": "O 82%; bends HPO₄ groups"}, {"frequency_cm-1": 473, "symmetry": "Au", "allowed_in": "infrared", "gruneisen_parameter": 0.19, "slope_cm-1_per_GPa": 3.1, "kinetic_energy_and_motion": "O 89%; bends HPO₄ groups"}, {"frequency_cm-1": 508, "symmetry": "Ag", "allowed_in": "Raman", "gruneisen_parameter": 0.2, "slope_cm-1_per_GPa": 3.4, "kinetic_energy_and_motion": "O 78%, P 21%; bends HPO₄ groups"}, {"frequency_cm-1": 522, "symmetry": "Bu", "allowed_in": "infrared", "gruneisen_parameter": 0.18, "slope_cm-1_per_GPa": 3.2, "kinetic_energy_and_motion": "O 69%, P 30%; bends HPO₄ groups"}, {"frequency_cm-1": 526, "symmetry": "Bg", "allowed_in": "Raman", "gruneisen_parameter": 0.3, "slope_cm-1_per_GPa": 5.3, "kinetic_energy_and_motion": "O 74%, P 24%; bends HPO₄ groups"}, {"frequency_cm-1": 528, "symmetry": "Au", "allowed_in": "infrared", "gruneisen_parameter": 0.15, "slope_cm-1_per_GPa": 2.6, "kinetic_energy_and_motion": "O 67%, P 32%; bends HPO₄ groups"}, {"frequency_cm-1": 533, "symmetry": "Au", "allowed_in": "infrared", "gruneisen_parameter": 0.04, "slope_cm-1_per_GPa": 0.8, "kinetic_energy_and_motion": "O 80%, P 18%; bends HPO₄ groups"}, {"frequency_cm-1": 539, "symmetry": "Ag", "allowed_in": "Raman", "gruneisen_parameter": 0.08, "slope_cm-1_per_GPa": 1.4, "kinetic_energy_and_motion": "O 72%, P 27%; bends HPO₄ groups"}, {"frequency_cm-1": 550, "symmetry": "Ag", "allowed_in": "Raman", "gruneisen_parameter": -0.07, "slope_cm-1_per_GPa": -1.2, "kinetic_energy_and_motion": "O 73%, P 22%; bends HPO₄ groups"}, {"frequency_cm-1": 551, "symmetry": "Bu", "allowed_in": "infrared", "gruneisen_parameter": 0.12, "slope_cm-1_per_GPa": 2.2, "kinetic_energy_and_motion": "O 78%, P 21%; bends HPO₄ groups"}, {"frequency_cm-1": 555, "symmetry": "Bg", "allowed_in": "Raman", "gruneisen_parameter": -0.02, "slope_cm-1_per_GPa": -0.3, "kinetic_energy_and_motion": "O 71%, P 26%; bends HPO₄ groups"}, {"frequency_cm-1": 562, "symmetry": "Bg", "allowed_in": "Raman", "gruneisen_parameter": 0.16, "slope_cm-1_per_GPa": 3.1, "kinetic_energy_and_motion": "O 90%; bends HPO₄ groups"}, {"frequency_cm-1": 567, "symmetry": "Bu", "allowed_in": "infrared", "gruneisen_parameter": -0.12, "slope_cm-1_per_GPa": -2.2, "kinetic_energy_and_motion": "O 70%, P 26%; bends HPO₄ groups"}, {"frequency_cm-1": 578, "symmetry": "Au", "allowed_in": "infrared", "gruneisen_parameter": 0.05, "slope_cm-1_per_GPa": 1.0, "kinetic_energy_and_motion": "O 74%, P 23%; bends HPO₄ groups"}, {"frequency_cm-1": 859, "symmetry": "Ag", "allowed_in": "Raman", "gruneisen_parameter": 1.18, "slope_cm-1_per_GPa": 34.3, "kinetic_energy_and_motion": "H 96%; bends HPO₄ groups"}, {"frequency_cm-1": 859, "symmetry": "Bg", "allowed_in": "Raman", "gruneisen_parameter": 1.18, "slope_cm-1_per_GPa": 34.4, "kinetic_energy_and_motion": "H 96%; bends HPO₄ groups"}, {"frequency_cm-1": 868, "symmetry": "Au", "allowed_in": "infrared", "gruneisen_parameter": 1.13, "slope_cm-1_per_GPa": 33.3, "kinetic_energy_and_motion": "H 92%; bends HPO₄ groups"}, {"frequency_cm-1": 879, "symmetry": "Bu", "allowed_in": "infrared", "gruneisen_parameter": 1.2, "slope_cm-1_per_GPa": 35.7, "kinetic_energy_and_motion": "H 94%; bends HPO₄ groups"}, {"frequency_cm-1": 902, "symmetry": "Au", "allowed_in": "infrared", "gruneisen_parameter": 0.12, "slope_cm-1_per_GPa": 3.7, "kinetic_energy_and_motion": "O 88%; stretches P–O"}, {"frequency_cm-1": 913, "symmetry": "Bu", "allowed_in": "infrared", "gruneisen_parameter": 0.15, "slope_cm-1_per_GPa": 4.7, "kinetic_energy_and_motion": "O 86%; stretches P–O"}, {"frequency_cm-1": 920, "symmetry": "Bg", "allowed_in": "Raman", "gruneisen_parameter": 0.18, "slope_cm-1_per_GPa": 5.6, "kinetic_energy_and_motion": "O 89%; stretches P–O"}, {"frequency_cm-1": 930, "symmetry": "Ag", "allowed_in": "Raman", "gruneisen_parameter": 0.2, "slope_cm-1_per_GPa": 6.5, "kinetic_energy_and_motion": "O 85%; stretches P–O"}, {"frequency_cm-1": 968, "symmetry": "Au", "allowed_in": "infrared", "gruneisen_parameter": 0.21, "slope_cm-1_per_GPa": 7.0, "kinetic_energy_and_motion": "O 59%, P 40%; stretches P–O antisymmetrically"}, {"frequency_cm-1": 970, "symmetry": "Bu", "allowed_in": "infrared", "gruneisen_parameter": 0.2, "slope_cm-1_per_GPa": 6.6, "kinetic_energy_and_motion": "O 56%, P 42%; stretches P–O antisymmetrically"}, {"frequency_cm-1": 972, "symmetry": "Ag", "allowed_in": "Raman", "gruneisen_parameter": 0.15, "slope_cm-1_per_GPa": 5.1, "kinetic_energy_and_motion": "O 58%, P 42%; stretches P–O antisymmetrically"}, {"frequency_cm-1": 989, "symmetry": "Bg", "allowed_in": "Raman", "gruneisen_parameter": 0.14, "slope_cm-1_per_GPa": 4.7, "kinetic_energy_and_motion": "O 58%, P 41%; stretches P–O"}, {"frequency_cm-1": 991, "symmetry": "Ag", "allowed_in": "Raman", "gruneisen_parameter": 0.02, "slope_cm-1_per_GPa": 0.6, "kinetic_energy_and_motion": "O 70%, P 30%; stretches P–O"}, {"frequency_cm-1": 1001, "symmetry": "Bg", "allowed_in": "Raman", "gruneisen_parameter": 0.11, "slope_cm-1_per_GPa": 3.7, "kinetic_energy_and_motion": "O 70%, P 30%; stretches P–O"}, {"frequency_cm-1": 1022, "symmetry": "Au", "allowed_in": "infrared", "gruneisen_parameter": 0.03, "slope_cm-1_per_GPa": 0.9, "kinetic_energy_and_motion": "O 68%, P 29%; stretches P–O"}, {"frequency_cm-1": 1022, "symmetry": "Bu", "allowed_in": "infrared", "gruneisen_parameter": -0.02, "slope_cm-1_per_GPa": -0.7, "kinetic_energy_and_motion": "O 66%, P 34%; stretches P–O"}, {"frequency_cm-1": 1072, "symmetry": "Ag", "allowed_in": "Raman", "gruneisen_parameter": 0.14, "slope_cm-1_per_GPa": 5.2, "kinetic_energy_and_motion": "O 57%, P 41%; stretches P–O antisymmetrically"}, {"frequency_cm-1": 1092, "symmetry": "Au", "allowed_in": "infrared", "gruneisen_parameter": 0.17, "slope_cm-1_per_GPa": 6.3, "kinetic_energy_and_motion": "O 56%, P 43%; stretches P–O antisymmetrically"}, {"frequency_cm-1": 1094, "symmetry": "Bu", "allowed_in": "infrared", "gruneisen_parameter": null, "slope_cm-1_per_GPa": null, "kinetic_energy_and_motion": "O 57%, P 42%; stretches P–O antisymmetrically"}, {"frequency_cm-1": 1113, "symmetry": "Bg", "allowed_in": "Raman", "gruneisen_parameter": 0.07, "slope_cm-1_per_GPa": 2.6, "kinetic_energy_and_motion": "O 58%, P 39%; stretches P–O antisymmetrically"}, {"frequency_cm-1": 1243, "symmetry": "Bu", "allowed_in": "infrared", "gruneisen_parameter": 0.32, "slope_cm-1_per_GPa": 13.7, "kinetic_energy_and_motion": "H 93%; bends HPO₄ groups"}, {"frequency_cm-1": 1243, "symmetry": "Au", "allowed_in": "infrared", "gruneisen_parameter": 0.31, "slope_cm-1_per_GPa": 13.0, "kinetic_energy_and_motion": "H 93%; bends HPO₄ groups"}, {"frequency_cm-1": 1299, "symmetry": "Ag", "allowed_in": "Raman", "gruneisen_parameter": 0.35, "slope_cm-1_per_GPa": 15.5, "kinetic_energy_and_motion": "H 91%; bends HPO₄ groups"}, {"frequency_cm-1": 1300, "symmetry": "Bg", "allowed_in": "Raman", "gruneisen_parameter": 0.35, "slope_cm-1_per_GPa": 15.3, "kinetic_energy_and_motion": "H 90%; bends HPO₄ groups"}, {"frequency_cm-1": 2765, "symmetry": "Bg", "allowed_in": "Raman", "gruneisen_parameter": -0.95, "slope_cm-1_per_GPa": -88.8, "kinetic_energy_and_motion": "H 92%; stretches O–H"}, {"frequency_cm-1": 2765, "symmetry": "Ag", "allowed_in": "Raman", "gruneisen_parameter": -0.95, "slope_cm-1_per_GPa": -88.6, "kinetic_energy_and_motion": "H 93%; stretches O–H"}, {"frequency_cm-1": 2833, "symmetry": "Au", "allowed_in": "infrared", "gruneisen_parameter": -0.88, "slope_cm-1_per_GPa": -84.0, "kinetic_energy_and_motion": "H 93%; stretches O–H"}, {"frequency_cm-1": 2957, "symmetry": "Bu", "allowed_in": "infrared", "gruneisen_parameter": -0.8, "slope_cm-1_per_GPa": -80.4, "kinetic_energy_and_motion": "H 94%; stretches O–H"}], "bulk_modulus_GPa": 30, "percent_change_of_axes_for_1_percent_of_volume": {"a": 0.06, "b": 0.54, "c": 0.41}}, "ground_state": {"method": "r²SCAN+rVV10", "program": "dft", "energy_above_hull_meV_per_atom": 0, "magnetic_order": "none"}, "notes_on_the_results": {"notes": ["The lines at 171, 173 and 1094 cm⁻¹ move too unevenly on the two sides to have a single slope. Squeezing and stretching give Grüneisen parameters of −0.13 and −1.11 at 171 cm⁻¹; −0.21 and −1.16 at 173 cm⁻¹; 0.18 and 0.34 at 1094 cm⁻¹. Any other figure for such a line is the mean of the two sides', and counts as no value.", "In its harmonic spectrum, by frozen waves, a mode at Γ or on the zone's boundary is too soft, beside the calculation's noise, to be sure of its frequency or that it's real."]}, "run_times": {"this_property": ["r²SCAN+rVV10 relaxation in a fixed cell, 9 runs (28 atoms, 112 k-points): from 15 s (1 step) to 67 s (10 steps) on 16 vCPUs (AMD EPYC), summing to 6.6 min.", "r²SCAN+rVV10 finite-difference Γ-point phonons with their ground state, 3 runs (28 atoms, 30 k-points): 3.9 to 4.9 min each on 16 vCPUs (Intel Xeon), summing to 13 min.", "Together these used 5.2 vCPU-hours."]}}